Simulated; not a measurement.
{"formula": "Ba4YMn3O12", "space_group": "R-3m", "property": "altermagnetism and spin splitting", "method": {"name": "r²SCAN+U (U = 1.7 eV on Mn)", "program": "dft", "known_error": "Its classing of a given order agreed with a second analysis for all 137 antiferromagnets in our tests, so it is as sure as the calculated order and structure."}, "notes": ["These values belong to the calculated collinear order, which may well not be the real one, and another order would have others.", "In the calculated order, spins are opposed in all of the Mn1–Mn2 pairs at 2.52 Å. An element's sites are numbered as they come in the structure. The real crystal's pattern can be another.", "The remaining notes are on the crystal's structure and ground state.", "r²SCAN+U can choose the wrong magnetic order, or give one to a crystal that really has none."], "caution": "The crystal's structure or ground state is in some doubt; see the notes after the results.", "structure": {"cell": {"a": 5.81, "c": 28.509}, "sites": [["Ba", "6c", 0, 0, 0.1304], ["Ba", "6c", 0, 0, 0.2834], ["Y", "3a", 0, 0, 0], ["Mn", "3b", 0, 0, 0.5], ["Mn", "6c", 0, 0, 0.4114], ["O", "18h", 0.1462, 0.8538, 0.4579], ["O", "18h", 0.1548, 0.8452, 0.622]], "relaxed_in": "r²SCAN+U (U = 1.7 eV on Mn)", "starting_structure": "a guess, made by putting other elements into another crystal's structure, and relaxing or resizing it with learned potentials"}, "values": {"is_altermagnet": false, "largest_spin_moment_within_a_sphere_μB": 2.54}, "ground_state": {"method": "r²SCAN+U", "program": "dft", "energy_above_hull_meV_per_atom": 12, "magnetic_order": "antiferromagnetic", "kind_of_order_is_decided_in_this_method": false}, "notes_on_the_results": {"notes": ["It isn't an altermagnet, since a translation takes one spin's atoms to the other's, which makes the two spins' bands the same at every k-point. None of the orders that were searched is one.", "The remaining notes are on the crystal's structure and ground state.", "The magnetic order is undecided, since the lowest states are too close to rank with confidence.", "In its magnetic order, a distortion strains the crystal by up to 0.5% and shifts atoms by up to 0.02 Å, which is averaged out in the structure that is given.", "The ground state's Fermi level lies about 0.1 eV below a gap of about 2.8 eV, with 2 holes between them for every 40 atoms. A functional without exact exchange, or a high symmetry, can spread out a carrier that the real crystal traps.", "The crystal comes out as a metal with its U, which suits insulators: a U favours moments, and an order of charges or orbitals that would open a gap can be missed."]}}